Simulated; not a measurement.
{"formula": "CoSi(BO3)2", "space_group": "R-3", "property": "dielectric response", "method": {"name": "r²SCAN+U (U = 2.3 eV on Co) finite displacements for the vibrations and the Born charges, by forces and Berry phases, and HSE06 perturbation theory for the electronic permittivity, at 0 K, in its magnetic order", "program": "dft", "known_error": "In our tests of this method on magnetic insulators in which HSE06 gave a value, most of them with a U, the electronic permittivity was typically 5% from the measured one (12 crystals, whose mean errors reached 10%), and the static one typically 7% (15, many measured at room temperature, whose mean errors reached 21%)."}, "notes": ["Perturbation theory here doesn't take r²SCAN with spin, so the electronic permittivity is HSE06's, on the same structure.", "The indices and the reflectance, at normal incidence, hold well below the gap and above the vibrations, and the polarisability is by Clausius and Mossotti's relation. A single permittivity is a mean over directions, and the single index and the reflectance follow from the mean electronic permittivity. The principal indices are listed lowest first, and the birefringence is their spread.", "Tensors have x along a and y in the plane of a and b, and a Born tensor is that of the atom at its site's listed position, with a row for each direction of the field.", "The listed frequencies are harmonic, at Γ and transverse, with each degenerate set given once. Stability away from Γ wasn't calculated.", "The remaining notes are on the crystal's structure and ground state.", "In our tests on oxides, the gap in r²SCAN with a U missed measured ones by 0.5 eV on average, and was about as often too wide as too narrow.", "r²SCAN+U can choose the wrong magnetic order, or give one to a crystal that really has none."], "caution": "The crystal's structure or ground state is in some doubt; see the notes after the results.", "structure": {"cell": {"a": 4.502, "c": 14.082}, "sites": [["Co", "3a", 0, 0, 0], ["Si", "3b", 0, 0, 0.5], ["B", "6c", 0, 0, 0.2392], ["O", "18f", 0.0378, 0.3226, 0.241]], "relaxed_in": "r²SCAN+U (U = 2.3 eV on Co)", "starting_structure": "a guess, made by putting other elements into a structure that a learned potential had relaxed, and scaling its cell"}, "values": {"static_permittivity": 8.31, "electronic_permittivity": 3.28, "ionic_permittivity": 5.03, "refractive_index": 1.81, "principal_refractive_indices": [1.754, 1.837, 1.837], "birefringence": 0.083, "reflectance_below_the_gap": 0.083, "electronic_polarisability_Å3_per_formula_unit": 8.48, "static_permittivity_tensor": [[8.1, 0, 0], [0, 8.1, 0], [0, 0, 8.72]], "electronic_permittivity_tensor": [[3.37, 0, 0], [0, 3.37, 0], [0, 0, 3.08]], "born_charges_e": [{"site": "Co", "mean": 2.36, "tensor": [[2.24, 0.1, 0], [-0.1, 2.24, 0], [0, 0, 2.59]]}, {"site": "Si", "mean": 4.08, "tensor": [[4.2, -0.16, 0], [0.16, 4.2, 0], [0, 0, 3.84]]}, {"site": "B", "mean": 2.32, "tensor": [[2.88, -0.03, 0], [0.03, 2.88, 0], [0, 0, 1.21]]}, {"site": "O", "mean": -1.85, "tensor": [[-1.71, 0.26, 0.3], [0.22, -2.35, 0.23], [0.23, 0.23, -1.48]]}], "infrared_active_frequencies_cm-1": [219, 239, 365, 465, 539, 543, 713, 728, 994, 1263], "permittivity_that_each_adds": [1.25, 0.71, 0.05, 0.0, 0.16, 1.68, 0.46, 0.11, 0.01, 0.59], "other_optical_frequencies_cm-1": [303, 438, 447, 517, 689, 751, 983, 1260], "highest_polar_longitudinal_frequency_cm-1": 1446}, "ground_state": {"method": "r²SCAN+U", "program": "dft", "energy_above_hull_meV_per_atom": 75, "magnetic_order": "ferromagnetic", "kind_of_order_is_decided_in_this_method": false}, "notes_on_the_results": {"notes": ["Of the 5.03 that the ions add to the mean permittivity, 1.68 comes from the vibration at 543 cm⁻¹ (kinetic energy 72% Si and 25% O), 1.25 from that at 219 cm⁻¹ (67% Co and 28% O) and 0.71 from that at 239 cm⁻¹ (69% Co and 21% O). The polar vibrations' mean frequency, weighted by what each adds and taken over inverse squares, is 328 cm⁻¹.", "The lowest optical vibration's kinetic energy is 67% Co and 28% O, and the highest one's 73% B and 27% O.", "The structure's symmetry forbids piezoelectricity.", "For comparison, the crystal was relaxed again and calculated wholly in PBEsol, with a U of 3.32 eV on Co. Its volume there is 0.4% smaller. Its gap on the k-mesh is then 3.17 eV. That gives a mean electronic permittivity of 3.68 and a static one of 8.89, with the lowest vibration at 216 cm⁻¹. That relaxation, and any run in PBEsol with phonons or Berry phases, count in this record's times, but not in its values.", "The remaining notes are on the crystal's structure and ground state.", "The magnetic order is undecided, since the lowest states are too close to rank with confidence.", "The gap depends on the order: in r²SCAN+U and on the same k-points, another state, with opposed spins and no net moment, has a gap that is 0.06 eV wider."]}, "run_times": {"this_property": ["r²SCAN+U finite-difference Γ-point phonons with their ground state (10 atoms, 100 k-points, spin-polarised): 36 s on 16 vCPUs (AMD EPYC).", "r²SCAN+U single point with Berry-phase polarisation, 11 runs (10 atoms, 5×5×5 k-mesh, spin-polarised): 12 to 55 s each on 4 vCPUs (Intel Xeon), summing to 5.7 min.", "HSE06 single point (10 atoms, 32 k-points, spin-polarised): 28 s on 16 vCPUs (Intel Xeon).", "HSE06 DFPT permittivity and Born charges with their ground state (10 atoms, 32 k-points, further k-points of its own for the field's response, spin-polarised): 47 s on 16 vCPUs (Intel Xeon).", "PBEsol+U single point, 5 runs (10 atoms, spin-polarised): from 4 s (4×4×4 k-mesh, light settings) to 10 s (448 k-points) on 4 vCPUs (AMD EPYC), summing to 30 s.", "PBEsol+U search for the lowest filling of the orbitals, 2 runs (10 atoms, spin-polarised, light settings): 3 s (36 k-points) and 13 s (32 k-points) on 4 vCPUs.", "PBEsol+U relaxation (10 atoms, 100 k-points, spin-polarised, 6 steps): 8 s on 4 vCPUs (AMD EPYC).", "PBEsol+U single point with band energies (10 atoms, 448 k-points, bands at 140 k-points, spin-polarised): 9 s on 16 vCPUs (Intel Xeon).", "PBEsol+U single point with band energies (10 atoms, 448 k-points, bands at 59 k-points, spin-polarised): 13 s on 4 vCPUs (AMD EPYC).", "PBEsol+U DFPT Γ-point phonons, permittivity and Born charges with their ground state (10 atoms, 100 k-points, further k-points of its own for the field's response, spin-polarised): 25 s on 16 vCPUs (Intel Xeon).", "Together these used 66 vCPU-minutes."]}}